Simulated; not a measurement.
{"formula": "K2Co3F8", "space_group": "C2/m", "property": "electric field gradients and quadrupole couplings", "method": {"name": "r²SCAN+U (U = 2.3 eV on Co)", "program": "dft", "known_error": "In our tests on 74 crystals, none a known magnet or with a U, 83 quadrupole couplings lay typically 10% from the measured ones, but small ones can be far off, and in four salts with nearly degenerate d orbitals Fe's Mössbauer splittings were mostly 1.6 to 3 times too large."}, "notes": ["The gradients are for atoms at rest. Vzz is the tensor's principal value of largest size. A coupling is the size of eQVzz/h, for the isotope's tabulated quadrupole moment Q (Stone, IAEA, INDC(NDS)-0833, 2021). A site's number counts its element's sites in the structure's order.", "The gradients are those of the magnetic state, whose order, uneven filling of the orbitals or slight distortion can give a site a gradient or an asymmetry that the structure's symmetry forbids. Where it makes a site's atoms differ, the largest is given. An NQR line leaves out the hyperfine field of that order, which would split it.", "The remaining notes are on the crystal's structure and ground state.", "In our tests on five chlorides and bromides, the gap in r²SCAN with a U was up to 1.5 eV too narrow. We have tested no fluoride, whose gap may be several eV too narrow.", "r²SCAN+U can choose the wrong magnetic order, or give one to a crystal that really has none."], "caution": "Some of these results are doubtful; see the notes after them.", "structure": {"cell": {"a": 12.31, "b": 6.361, "c": 5.391, "beta": 108.96}, "sites": [["K", "4i", 0.2759, 0, 0.8299], ["Co", "2a", 0, 0, 0], ["Co", "4h", 0, 0.2561, 0.5], ["F", "4i", 0.0906, 0, 0.4065], ["F", "4i", 0.3988, 0, 0.5288], ["F", "8j", 0.0924, 0.2197, 0.8849]], "relaxed_in": "r²SCAN+U (U = 2.3 eV on Co)", "starting_structure": "a calculated one from the Alexandria database"}, "values": {"sites": {"K": {"Vzz_1e21_V_per_m2": -2.27, "asymmetry": 0.52, "isotope": "39K", "quadrupole_coupling_size_MHz": 3.31, "highest_NQR_line_MHz": 1.73}, "Co1": {"Vzz_1e21_V_per_m2": -9.01, "asymmetry": 0.79, "Vzz_axis": "at 64° to its shortest bond (to F)", "isotope": "59Co", "quadrupole_coupling_size_MHz": 91.5, "highest_NQR_line_MHz": 18.3}, "Co2": {"Vzz_1e21_V_per_m2": -8.41, "asymmetry": 0.94, "Vzz_axis": "along b", "isotope": "59Co", "quadrupole_coupling_size_MHz": 85.4, "highest_NQR_line_MHz": 16.6}, "F1": {"Vzz_1e21_V_per_m2": -2.97, "asymmetry": 0.14}, "F2": {"Vzz_1e21_V_per_m2": -5.36, "asymmetry": 0.88}, "F3": {"Vzz_1e21_V_per_m2": -5.5, "asymmetry": 0.66}}}, "ground_state": {"method": "r²SCAN+U", "program": "dft", "energy_above_hull_meV_per_atom": 54, "magnetic_order": "ferromagnetic", "kind_of_order_is_decided_in_this_method": false}, "notes_on_the_results": {"notes": ["By Löwdin's projections, Co1's d orbitals hold 7.19 electrons, and dxy + dx²−y² − (dxz + dyz)/2 − dz² is −0.32, with z along the axis of Vzz; Co2's d orbitals hold 7.19 electrons, and dxy + dx²−y² − (dxz + dyz)/2 − dz² is −0.27, with z along the axis of Vzz. These counts move charge from anions to cations, so they compare only between sites with like neighbours, and to about 0.03 electron. A positive imbalance makes Vzz more positive, but uneven p orbitals, which aren't counted, often outweigh it.", "Where the asymmetry is near 1, Vzz's sign and axis say little.", "The remaining notes are on the crystal's structure and ground state.", "The magnetic order is undecided, since the lowest states are too close to rank with confidence.", "The electrons with a U may settle in several states, and this is the lowest that a search found in this cell."]}, "run_times": {"this_property": ["r²SCAN+U single point with electric field gradients (13 atoms, 192 k-points, spin-polarised): 14 s on 16 vCPUs (AMD EPYC).", "r²SCAN+U single point (13 atoms, 192 k-points, spin-polarised): 40 s on 16 vCPUs (Intel Xeon).", "Together these used 14 vCPU-minutes."]}}